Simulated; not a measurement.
{"step": "CH3C(O)2CC(O)O* → CH3C(O)O* + CC(O)O*", "face": "Rh(100)", "about": "Part of a network of reactions for the thermal atomic layer deposition of Rh on itself. The slab was cut from the crystal at rev-vdW-DF2's lattice (a = 3.811 Å), and is 7.6 Å thick, with its lowest 60% of atoms held. In rev-vdW-DF2 its surface energy is 14% above that of the lowest face that was tried, (111). In rev-vdW-DF2's tests of this slab with Cl, CO and an adatom, a finer k-mesh than the energies' moved an energy of adsorption by up to 0.01 eV (0.6%), a wider cell (where the site was the same) by 0.007 eV (0.4%), and more held layers by 0.02 eV (1.1%), where the percentages are of those energies' mean size.", "method": "Plane-wave PAW DFT in our DFT code. rev-vdW-DF2 made the structures and vibrations, from starts that learned potentials proposed, and r²SCAN+rVV10, optB88-vdW and RPBE are single points on those structures. optB88-vdW is close kin to rev-vdW-DF2, so their agreement shows little, and RPBE has no dispersion, so it binds large fragments too weakly. A star marks what is adsorbed. Each fragment is alone in its cell on a clean face, where a film that grows is crowded and rough. Energies are electronic, with no zero-point energy unless they say so. The slab is Rh80, with its lowest 48 atoms held, in a cell of 1.16 nm² by 25 Å, with a dipole correction. Its k-mesh is 2×2 shifted for structures and 3×3 for energies, which are extrapolated from a Gaussian smearing of 0.2 eV. Each energy had a search for lower electronic states. rev-vdW-DF2's also tested for a magnet, and the other methods have spin only where it found one. Wavenumbers are with the slab held still, so by the reduced mass the stretch of a bond to one of its atoms is too low, by up to about half where that atom is much the lighter. Reactants and products are each at their lowest found, and apart, from runs that aren't among those timed here. Atoms count as bonded within 1.22 times the sum of their covalent radii plus 0.1 Å, and hollows of different stacking aren't told apart.", "search": "The learned potential PET-MAD began 18 scans and 40 guesses with the bonds half made, and refined the lowest, which it also tried at 24 other places. Another learned potential climbed from 32 copies of the lowest tops. DFT tried 3 of the lowest paths, and a lower one may exist. Moves between sites and conformers are taken to be faster than the step. One calculator jumped between all these structures, which is the likely cause of any warning on its trajectory's energy.", "known_errors": ["Against 15 barriers of small molecules on Ru, Rh, Ir and NiAl, derived from measurements (three are those of functionals that match molecular beams, one of them RPBE), the mean absolute error was 0.41 eV (46% of the mean size) in rev-vdW-DF2, 0.50 (55%) in r²SCAN+rVV10, 0.35 (39%) in optB88-vdW and 0.16 (18%) in RPBE. On average rev-vdW-DF2 put the 7 from the gas 0.56 eV (77%) too low, the 5 splittings on the surface 0.29 eV (31%) too low and the 3 recombinations 0.28 eV (22%) too high. In rev-vdW-DF2, 29 differences between them of over 0.2 eV (0.87 on average) were 58% off, and 86% had the right sign. So rev-vdW-DF2 missed our pass mark (0.2 eV and 25%, with differences under 50% off and 85% right in sign). RPBE met it. Trends between faces are barely tested. No measured case had a halogen, a precursor or a large ligand, or was on Mo or a silicide.", "A random 162 steps were searched again on PET-MAD alone, about three times as hard and from another seed. In rev-vdW-DF2 its top was over 0.1 eV lower (about 14% of a typical barrier) in 24, and that much higher in 11. Only 10 of the lower ones were converged saddles that lead to the products, and those were at most 0.5 eV lower.", "As a test of the program alone, VASP made r²SCAN+rVV10 single points on the same structures for 1099 steps of smaller fragments without spin. Its barriers differed from our DFT code's by a mean 0.004 eV (0.6% of their mean size), and by at most 0.03."], "outcome": "The top is a saddle that was converged on DFT's forces, with a negative curvature along its mode. DFT relaxations from its two sides gave the structures before and after it. Those could stop at 0.05 eV/Å, so either may be a shelf and no true minimum.", "top_above_the_reactants_eV": {"rev-vdW-DF2": 0.75, "r²SCAN+rVV10": 0.83, "optB88-vdW": 0.72, "RPBE": 0.6, "range": "0.23 eV, 32% of their mean size (0.11 eV without RPBE)"}, "reaction_energy_eV": {"rev-vdW-DF2": -0.72, "r²SCAN+rVV10": -0.62, "optB88-vdW": -0.72, "RPBE": -1.4, "range": "0.78 eV, 90% of their mean size (0.10 eV without RPBE)", "signs": "agree"}, "rates": {"about": "By transition-state theory, at kT/h over the highest in free energy of the top and the two sides, with no tunnelling, diffusion or count of equivalent paths. Where two fragments meet, a constant is per site, and is to be multiplied by both coverages. The adsorbate's atoms vibrate harmonically on a rigid slab, with imaginary modes and those under 50 cm⁻¹ raised to that, which understates the entropy of what is loosely bound.", "°C": [200, 300, 400], "forward": {"rev-vdW-DF2_zero_point_change_to_the_top_eV": -0.08, "rev-vdW-DF2_prefactor_over_the_top_at_300_°C_per_s": "3.0e+13", "log10_rate_constant_per_s": {"rev-vdW-DF2": [6.2, 7.5, 8.5], "r²SCAN+rVV10": [5.4, 6.9, 7.9], "optB88-vdW": [6.5, 7.8, 8.7], "RPBE": [7.8, 8.8, 9.6], "range": [2.4, 1.9, 1.7], "range_without_RPBE": [1.1, 0.9, 0.8]}}, "backward": {"rev-vdW-DF2_zero_point_change_to_the_top_eV": -0.01, "rev-vdW-DF2_prefactor_over_the_top_at_300_°C_per_s": "6.5e+10", "log10_rate_constant_per_s": {"rev-vdW-DF2": [-4.7, -2.0, -0.1], "r²SCAN+rVV10": [-4.5, -1.8, 0.0], "optB88-vdW": [-4.3, -1.7, 0.1], "RPBE": [-10.3, -6.7, -4.1], "range": [6.0, 5.0, 4.2], "range_without_RPBE": [0.4, 0.3, 0.2]}}}, "in_rev-vdW-DF2": {"apart": {"CH3C(O)2CC(O)O*": "O to 2 Rh (×3); C to 2 Rh", "CH3C(O)O*": "O to 1 Rh (×2)", "CC(O)O*": "C to 4 Rh; O to 1 Rh"}, "along_the_path": {"before": {"eV_against_the_top_on_the_structures_mesh": -0.63, "parting_C5–C8_Å": 1.55, "bonded": "O to 1 Rh; O to 2 Rh (×2); C to 2 Rh"}, "top": {"eV_against_the_top_on_the_structures_mesh": 0.0, "parting_C5–C8_Å": 2.06, "bonded": "O to 1 Rh; O to 2 Rh (×2); C to 2 Rh"}, "after": {"eV_against_the_top_on_the_structures_mesh": -1.25, "parting_C5–C8_Å": 3.65, "bonded": "O to 1 Rh (×2); C to 2 Rh; O to 2 Rh"}}, "at_the_top": {"bonds_to_the_slab_Å": {"O6–Rh(s)": [2.04], "O7–Rh(s)": [2.03, 2.18], "C8–Rh(s)": [1.91, 2.01], "O10–Rh(s)": [2.1, 2.11]}, "own_bonds_Å": {"C1–C5": 1.51, "C5–O6": 1.29, "C5–O7": 1.39, "C8–C9": 1.48, "C9–O10": 1.39, "C9–O11": 1.21}, "bader_charge_e": -1.42, "bader_charges_e": {"C1": 0.05, "C5": 1.24, "O6": -1.06, "O7": -0.95, "C8": -0.29, "C9": 1.47, "O10": -0.94, "O11": -1.08}, "work_function_eV": {"clean": 5.37, "with_it": 5.55}, "d_band_centre_of_the_bonded_atoms_when_clean_eV": -1.69, "largest_move_of_a_slab_atom_Å": 0.25, "wavenumbers_cm-1": "562i 49 115 129 194 212 233 239 249 272 300 321 379 475 524 582 601 665 714 787 841 958 985 995 1092 1284 1345 1408 1413 1687 2947 3044 3088", "structure_Å": "C1 0.00 0.00 3.82; H2 -0.31 -0.96 4.27; H3 0.94 0.33 4.28; H4 -0.78 0.75 4.00; C5 0.19 -0.25 2.35; O6 1.18 -1.02 2.03; O7 -1.00 -0.37 1.66; C8 0.52 1.59 1.49; C9 0.56 2.79 2.36; O10 0.41 3.95 1.60; O11 0.73 2.85 3.55; Rh(s) 1.72 -1.44 0.10; Rh(s) -1.03 -1.55 0.01; Rh(s) -1.02 1.29 0.24; Rh(s) 1.77 1.31 0.07; Rh(s) 1.80 4.00 0.04; Rh(s) -1.03 3.97 0.06"}}, "run_times": ["a search for a fragment's poses with the learned potential PET-MAD (91 atoms): 1,086 s on 16 vCPUs (AMD EPYC).", "a search for a step's saddles with the learned potential PET-MAD (91 atoms): 1,785 s on 16 vCPUs (Intel Xeon).", "rev-vdW-DF2 search for a saddle and its ends in our DFT code, with the learned potential PET-MAD choosing the steps, 2 runs (91 atoms): 555 to 925 s each on 16 vCPUs (AMD EPYC).", "rev-vdW-DF2 relaxation of a slab in our DFT code (80 atoms): 67 s on 16 vCPUs (Intel Xeon).", "rev-vdW-DF2 single point on a slab in our DFT code, with a search for lower electronic states, 3 runs (80 to 91 atoms): 36 to 855 s each on 16 vCPUs (AMD EPYC, Intel Xeon).", "r²SCAN+rVV10 single point on a slab in our DFT code, with a search for lower electronic states, 2 runs (80 to 91 atoms): 157 to 355 s each on 16 vCPUs (AMD EPYC, Intel Xeon).", "optB88-vdW single point on a slab in our DFT code, with a search for lower electronic states, 2 runs (80 to 91 atoms): 64 to 129 s each on 16 vCPUs (AMD EPYC, Intel Xeon).", "RPBE single point on a slab in our DFT code, with a search for lower electronic states, 2 runs (80 to 91 atoms): 86 to 153 s each on 16 vCPUs (Intel Xeon).", "searches for saddles and their ends with a learned potential, and not DFT (91 atoms): 13 s on one shared H100.", "rev-vdW-DF2 force constants of an adsorbate by finite differences in our DFT code, 2 runs (91 atoms): 630 to 1,244 s each on 16 vCPUs (AMD EPYC, Intel Xeon)."]}